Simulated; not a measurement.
{"material": "amorphous SiO₂/largely crystalline HfO₂ with an oxide layer of 50% B and 50% Pa, at 3.6×10¹⁴ cations/cm²", "family": "thinner and thicker dipole layers between amorphous silica and largely crystalline hafnia", "design": {"dopant": "Pa", "codopant": "B", "share": 50, "cations": 4}, "added_cations_1e14_per_cm2": {"B": 1.81, "Pa": 1.81}, "method": "Learned potentials made this structure. NEP89 quenched the two films, and PET-MAD relaxed them, and then, with every mass set to 25 u, melted the middle of the stack at 5000 K, held it at 3200 K for 4.5 ps, cooled it to 1400 K in 9 ps and then to 100 K, and relaxed it. r²SCAN at 500 eV (PAW, Γ point, dipole correction) then relaxed it for up to 12 steps, towards 0.12 eV/Å. Atoms tagged 0 stayed where the potentials put them, and those tagged 2 moved as one body. The undoped stacks' and crystalline oxides' values were calculated beforehand in the DFT code, with the same PAW files. A threshold shift is the vacuum step of a blank, which is the same stack with a layer of HfO₂, less this stack's. The blank's layer has as many cations as this one. What HSE06 adds to the blank is taken from a blank with eight. No cell was tested for whether bonds still join the silica to the hafnia.", "check_against_measurements": "At this dose the method failed its check. With La, Al and Y, mean shifts from the blank were 0.165 V off, where predicting no shift gives 0.166, though the three came out in the measured order. From the stack with no layer, which wasn't the check's zero, they were 0.05 V off. The measured values were interpolated or scaled from other doses, and the other elements and quantities are unchecked at this one. No measured shift was compared for B. No measured shift was compared for Pa.", "limits": "There is no silicon channel, gate metal or fixed charge, and the layer was put at the interface by hand. The potentials have no explicit long-range electrostatics. PET-MAD's energies favour large dipoles more than r²SCAN's do, so it probably exaggerates differences between layers. The slab's free faces can set its gap. The melt's height is fixed by an assumed volume for each oxide, which the added thickness mostly repeats.", "note": "This is one small glass. Its step scatters from glass to glass by 0.6 to 1.2 V, depending on the layer, so only the mean of many is a prediction. A state's shares are as the DFT code divides it among the atoms, and another division would give other shares.", "zero_of_the_shifts": "The blank only adds HfO₂ to HfO₂, which should shift nothing, yet its vacuum step lies 0.21 ± 0.05 V from that of the stack with no layer, for an unknown cause. So the zero of these shifts is unsure by about that much, and those from the blank were mostly more negative than the measured ones.", "threshold_shift_of_all_cells_V": {"mean": -0.231, "standard_error": 0.065, "cells": 126, "mean_from_the_stack_with_no_layer": -0.014}, "r2SCAN": {"vacuum_step_hafnia_less_silica_eV": -1.016, "slab_gap_eV": 2.472, "highest_filled_state_shares": {"O": 0.95, "Si": 0.0, "Hf": 0.05, "B": 0.0, "Pa": 0.0}, "lowest_empty_state_shares": {"O": 0.12, "Si": 0.0, "Hf": 0.02, "B": 0.0, "Pa": 0.86}, "threshold_shift_V": 0.255, "largest_force_left_eV_per_angstrom": 0.092, "dopants": {"B": {"effective_coordination_number": 2.95, "oxygen_bond_angstrom": 1.373, "share_of_its_oxygens_on_Si": 0.33, "share_of_its_oxygens_on_Hf": 0.83}, "Pa": {"effective_coordination_number": 5.89, "oxygen_bond_angstrom": 2.192, "share_of_its_oxygens_on_Si": 0.27, "share_of_its_oxygens_on_Hf": 0.82}}, "Si_O_Si_bridges": 44, "oxygens_on_one_Si": 8, "O_O_bonds": 0}, "structure_from_the_learned_potentials": {"cell_angstrom": [10.5, 10.5, 28.0], "elements": "O Si O O O Si Si Si Si O O Si O O Si O O Si O O O Si O O O O O Si Si Si O O O O O Si O Si O Si O O O Si Si O O O Si Si O O Si O Si O O O O O O Si O O Si O O O O O O Si Hf O O Hf O Hf O Hf O O Hf O Hf O O O O O Hf Hf Hf O O Hf O O O Hf O Hf O Hf O O O O Hf Hf Hf Hf O Hf O O O Hf O O O O O Hf O Hf O O O O Hf O O O O Hf O O O O O Hf O O B O O O Pa Pa B O O O O O", "tags": "000101101000011110101101111000110100010111000001100111101000011001010111222211211122221111112221221122221111221112222112212122111112211121222211111111111111", "positions_angstrom": [[9.705, 2.914, 5.448], [5.353, 4.503, 6.859], [2.316, 9.972, 5.972], [6.056, 3.838, 10.767], [0.91, 6.389, 7.788], [7.8, 8.183, 12.38], [4.6, 1.298, 13.515], [0.956, 6.766, 6.189], [2.208, 7.243, 11.71], [6.154, 0.969, 8.054], [7.594, 1.298, 5.886], [10.492, 2.656, 8.598], [0.578, 3.699, 7.503], [7.401, 9.096, 9.436], [4.923, 2.709, 11.034], [1.691, 7.357, 10.172], [1.724, 10.221, 10.84], [9.18, 1.547, 6.224], [5.423, 10.21, 10.312], [6.654, 5.392, 6.479], [1.153, 4.321, 12.07], [2.244, 10.003, 12.39], [1.204, 1.643, 8.976], [1.263, 9.837, 13.716], [7.566, 1.263, 10.311], [5.488, 1.794, 12.255], [6.23, 7.938, 12.85], [7.882, 5.614, 7.485], [3.874, 9.891, 6.509], [2.011, 6.292, 8.974], [8.737, 7.868, 13.626], [6.23, 6.428, 9.914], [5.508, 2.968, 6.342], [3.199, 5.958, 11.768], [10.183, 0.298, 5.875], [0.75, 9.684, 6.438], [4.953, 0.424, 5.806], [7.458, 7.499, 9.641], [9.308, 1.839, 7.823], [2.526, 4.563, 11.231], [9.895, 0.385, 10.29], [3.556, 3.404, 11.552], [0.666, 5.363, 5.366], [6.073, 1.426, 6.488], [3.725, 6.947, 6.671], [9.153, 5.271, 6.64], [5.13, 4.514, 8.48], [2.156, 4.816, 9.658], [0.672, 5.395, 13.195], [10.303, 4.247, 6.181], [4.221, 5.457, 6.214], [9.737, 3.017, 9.984], [0.808, 0.139, 9.502], [5.979, 8.773, 18.888], [6.295, 4.839, 9.545], [3.804, 10.355, 8.073], [9.007, 2.193, 12.312], [2.442, 7.147, 5.735], [4.506, 8.368, 6.434], [0.769, 9.697, 8.071], [0.193, 8.203, 5.972], [7.048, 10.245, 10.532], [5.198, 0.21, 14.564], [7.91, 7.113, 8.135], [4.909, 0.551, 9.023], [2.985, 8.535, 12.304], [7.689, 4.542, 8.706], [4.414, 1.929, 9.715], [3.37, 6.848, 8.268], [3.273, 0.659, 12.822], [8.279, 7.344, 11.054], [9.063, 1.741, 10.786], [0.835, 6.476, 22.196], [0.827, 2.474, 20.627], [0.835, 4.999, 20.812], [4.333, 1.222, 22.208], [1.66, 5.262, 14.48], [0.681, 1.745, 16.3], [2.584, 5.326, 22.628], [8.68, 1.571, 18.806], [4.191, 8.214, 16.435], [9.431, 3.957, 18.936], [6.082, 3.885, 21.102], [6.085, 0.074, 22.634], [0.831, 1.219, 22.207], [7.831, 10.253, 20.813], [6.128, 3.971, 19.063], [9.622, 8.97, 18.858], [9.433, 7.842, 16.522], [2.471, 8.799, 18.708], [7.808, 8.501, 17.913], [4.24, 7.886, 18.494], [7.833, 6.475, 22.198], [4.33, 7.723, 20.62], [0.833, 10.254, 20.806], [8.753, 6.545, 15.13], [2.582, 2.516, 22.582], [7.828, 2.476, 20.622], [7.54, 6.54, 17.931], [5.782, 4.799, 14.768], [6.085, 7.765, 22.575], [7.832, 1.224, 22.206], [4.334, 10.25, 20.819], [2.583, 3.884, 21.106], [3.9, 6.033, 17.835], [3.491, 3.942, 16.138], [6.81, 9.257, 16.113], [0.896, 6.899, 12.608], [6.083, 9.137, 21.103], [9.582, 9.14, 21.092], [4.492, 3.54, 18.045], [8.546, 3.15, 13.995], [1.635, 8.031, 15.37], [4.334, 6.47, 22.203], [2.577, 7.768, 22.573], [9.575, 2.52, 22.584], [7.829, 7.725, 20.613], [0.821, 4.596, 18.454], [8.422, 4.678, 15.889], [9.584, 5.33, 22.626], [4.332, 4.999, 20.812], [4.346, 2.752, 14.335], [9.583, 7.771, 22.563], [0.63, 8.503, 17.644], [4.33, 2.472, 20.623], [2.582, 9.136, 21.098], [9.919, 2.08, 14.954], [7.76, 2.486, 17.397], [2.613, 3.868, 18.956], [5.883, 4.376, 16.691], [7.642, 4.593, 17.764], [9.584, 0.076, 22.624], [6.083, 5.324, 22.626], [6.747, 6.638, 15.19], [0.839, 3.701, 16.8], [6.551, 0.991, 16.392], [2.578, 0.074, 22.627], [2.56, 1.791, 15.569], [7.832, 5.003, 20.81], [0.835, 7.725, 20.609], [6.08, 2.516, 22.577], [9.581, 3.887, 21.107], [7.668, 0.122, 17.974], [4.331, 6.24, 14.511], [1.255, 9.312, 14.995], [7.092, 2.11, 14.881], [7.663, 9.76, 11.954], [10.425, 1.249, 18.074], [2.735, 6.14, 15.989], [5.406, 8.356, 14.718], [3.4, 2.79, 15.367], [4.986, 1.773, 17.318], [9.69, 5.153, 13.746], [7.043, 4.436, 13.418], [0.831, 10.022, 16.12], [1.06, 6.451, 17.66]]}, "structure_after_r2SCAN": {"cell_angstrom": [10.5, 10.5, 28.0], "elements": "O Si O O O Si Si Si Si O O Si O O Si O O Si O O O Si O O O O O Si Si Si O O O O O Si O Si O Si O O O Si Si O O O Si Si O O Si O Si O O O O O O Si O O Si O O O O O O Si Hf O O Hf O Hf O Hf O O Hf O Hf O O O O O Hf Hf Hf O O Hf O O O Hf O Hf O Hf O O O O Hf Hf Hf Hf O Hf O O O Hf O O O O O Hf O Hf O O O O Hf O O O O Hf O O O O O Hf O O B O O O Pa Pa B O O O O O", "tags": "000101101000011110101101111000110100010111000001100111101000011001010111222211211122221111112221221122221111221112222112212122111112211121222211111111111111", "positions_angstrom": [[9.705, 2.914, 5.448], [5.353, 4.503, 6.859], [2.316, 9.972, 5.972], [6.026, 3.822, 10.762], [0.91, 6.389, 7.788], [7.759, 8.162, 12.356], [4.552, 1.159, 13.405], [0.956, 6.766, 6.189], [2.127, 7.183, 11.701], [6.154, 0.969, 8.054], [7.594, 1.298, 5.886], [10.492, 2.656, 8.598], [0.578, 3.699, 7.503], [7.383, 9.091, 9.43], [4.891, 2.693, 11.004], [1.659, 7.344, 10.159], [1.681, 10.146, 10.791], [9.18, 1.547, 6.224], [5.411, 10.205, 10.307], [6.654, 5.392, 6.479], [1.063, 4.256, 11.989], [2.163, 9.936, 12.34], [1.204, 1.643, 8.976], [1.165, 9.767, 13.647], [7.55, 1.255, 10.295], [5.444, 1.708, 12.175], [6.17, 7.889, 12.752], [7.882, 5.614, 7.485], [3.874, 9.891, 6.509], [2.011, 6.292, 8.974], [8.621, 7.813, 13.642], [6.234, 6.417, 9.916], [5.508, 2.968, 6.342], [3.116, 5.902, 11.763], [10.183, 0.298, 5.875], [0.75, 9.684, 6.438], [4.953, 0.424, 5.806], [7.453, 7.495, 9.636], [9.308, 1.839, 7.823], [2.461, 4.511, 11.199], [9.88, 0.397, 10.271], [3.522, 3.379, 11.543], [0.666, 5.363, 5.366], [6.073, 1.426, 6.488], [3.725, 6.947, 6.671], [9.153, 5.271, 6.64], [5.13, 4.514, 8.48], [2.146, 4.801, 9.624], [0.484, 5.311, 13.086], [10.303, 4.247, 6.181], [4.221, 5.457, 6.214], [9.726, 3.024, 9.972], [0.787, 0.135, 9.481], [5.819, 8.573, 18.758], [6.294, 4.829, 9.546], [3.804, 10.355, 8.073], [8.964, 2.191, 12.285], [2.442, 7.147, 5.735], [4.506, 8.368, 6.434], [0.769, 9.697, 8.071], [0.193, 8.203, 5.972], [7.038, 10.24, 10.527], [5.092, 0.035, 14.439], [7.91, 7.113, 8.135], [4.909, 0.551, 9.023], [2.911, 8.468, 12.307], [7.689, 4.542, 8.706], [4.383, 1.93, 9.679], [3.37, 6.848, 8.268], [3.191, 0.601, 12.724], [8.285, 7.342, 11.04], [9.042, 1.746, 10.764], [0.69, 6.268, 22.051], [0.682, 2.266, 20.483], [0.69, 4.791, 20.668], [4.188, 1.014, 22.064], [1.4, 5.133, 14.422], [0.595, 1.61, 16.206], [2.44, 5.118, 22.484], [8.527, 1.357, 18.681], [3.981, 7.982, 16.3], [9.305, 3.783, 18.797], [5.938, 3.677, 20.957], [5.94, -0.134, 22.49], [0.687, 1.011, 22.063], [7.686, 10.045, 20.669], [5.977, 3.824, 18.909], [9.487, 8.811, 18.751], [9.282, 7.705, 16.436], [2.338, 8.596, 18.576], [7.674, 8.312, 17.84], [4.1, 7.67, 18.355], [7.689, 6.267, 22.054], [4.185, 7.515, 20.476], [0.688, 10.046, 20.662], [8.551, 6.393, 15.068], [2.437, 2.308, 22.438], [7.684, 2.267, 20.478], [7.374, 6.358, 17.72], [5.45, 4.611, 14.637], [5.941, 7.557, 22.431], [7.688, 1.016, 22.062], [4.189, 10.042, 20.675], [2.438, 3.676, 20.962], [3.772, 5.794, 17.704], [3.404, 3.869, 15.901], [6.623, 9.03, 16.029], [0.787, 6.824, 12.545], [5.938, 8.929, 20.959], [9.438, 8.932, 20.948], [4.347, 3.48, 17.877], [8.425, 3.034, 13.995], [1.438, 7.893, 15.254], [4.189, 6.262, 22.059], [2.432, 7.56, 22.429], [9.431, 2.312, 22.44], [7.684, 7.517, 20.469], [0.686, 4.451, 18.346], [8.475, 4.517, 15.845], [9.44, 5.122, 22.482], [4.188, 4.791, 20.668], [4.285, 2.604, 14.223], [9.439, 7.562, 22.419], [0.481, 8.362, 17.527], [4.185, 2.263, 20.478], [2.437, 8.928, 20.954], [9.842, 1.959, 14.881], [7.587, 2.297, 17.303], [2.477, 3.704, 18.825], [5.82, 4.223, 16.502], [7.541, 4.401, 17.65], [9.44, -0.132, 22.479], [5.939, 5.116, 22.482], [6.548, 6.44, 15.03], [0.808, 3.564, 16.703], [6.391, 0.815, 16.29], [2.434, -0.135, 22.482], [2.455, 1.677, 15.419], [7.688, 4.794, 20.666], [0.691, 7.516, 20.465], [5.935, 2.308, 22.433], [9.437, 3.679, 20.963], [7.505, -0.077, 17.846], [4.093, 6.166, 14.391], [1.12, 9.196, 14.904], [7.049, 1.833, 14.779], [7.64, 9.744, 11.949], [10.273, 1.087, 17.939], [2.528, 6.032, 15.871], [5.294, 8.182, 14.615], [3.295, 2.664, 15.216], [4.825, 1.703, 17.126], [9.474, 5.106, 13.568], [6.841, 4.232, 13.449], [0.735, 9.902, 16.037], [0.934, 6.306, 17.528]]}, "run_times": ["melt and quench of 2 cells with the learned potential PET-MAD, 64 runs (156 atoms): 2,902 to 4,770 s each on 4 vCPUs (AMD EPYC).", "r²SCAN relaxation, 127 runs (156 atoms): 248 to 3,036 s each on 16 vCPUs (AMD EPYC, Intel Xeon).", "HSE06 single point, 4 runs (156 atoms): 382 to 562 s each on 16 vCPUs (AMD EPYC)."]}